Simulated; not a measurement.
{"material": "amorphous SiO₂/largely crystalline HfO₂ with an oxide layer of 75% In and 25% Ta", "family": "dipole layers between amorphous silica and largely crystalline hafnia", "design": {"dopant": "Ta", "codopant": "In", "share": 75}, "added_cations_1e14_per_cm2": {"In": 5.44, "Ta": 1.81}, "method": "Learned potentials made this structure. NEP89 quenched the two films, and PET-MAD relaxed them, and then, with every mass set to 25 u, melted the middle of the stack at 5000 K, held it at 3200 K for 4.5 ps, cooled it to 1400 K in 9 ps and then to 100 K, and relaxed it. r²SCAN at 500 eV (PAW, Γ point, dipole correction) then relaxed it for up to 12 steps, towards 0.12 eV/Å. Atoms tagged 0 stayed where the potentials put them, and those tagged 2 moved as one body. The undoped stacks' and crystalline oxides' values were calculated beforehand in the DFT code, with the same PAW files. A threshold shift is the vacuum step of a blank, which is the same stack with a layer of HfO₂, less this stack's.", "check_against_measurements": "This method missed its check: for six elements, differences between mean shifts were 0.32 V off, where 0.25 was allowed and predicting no change gives 0.44. That supports a large change's direction, and not its size. The other quantities are unchecked. No measured shift was compared for In.", "limits": "There is no silicon channel, gate metal or fixed charge, and the layer was put at the interface by hand. The potentials have no explicit long-range electrostatics. PET-MAD's energies favour large dipoles more than r²SCAN's do, so it probably exaggerates differences between layers. The slab's free faces can set its gap. The melt's height is fixed by an assumed volume for each oxide, which the added thickness mostly repeats.", "note": "This is one small glass. Its step scatters from glass to glass by 0.6 to 1.2 V, depending on the layer, so only the mean of many is a prediction. A state's shares are as the DFT code divides it among the atoms, and another division would give other shares.", "zero_of_the_shifts": "The blank only adds HfO₂ to HfO₂, which should shift nothing, yet its vacuum step lies 0.26 ± 0.05 V from that of the stack with no layer, for an unknown cause. So the zero of these shifts is unsure by about that much, and those from the blank were mostly more negative than the measured ones. This layer's mean shift is negative from the blank and positive from the stack with no layer, so the calculation doesn't show which way it moves a threshold.", "threshold_shift_of_all_cells_V": {"mean": -0.159, "standard_error": 0.066, "cells": 127, "mean_from_the_stack_with_no_layer": 0.106}, "r2SCAN": {"vacuum_step_hafnia_less_silica_eV": -0.413, "slab_gap_eV": 2.454, "highest_filled_state_shares": {"O": 0.94, "Si": 0.0, "Hf": 0.04, "In": 0.02, "Ta": 0.0}, "lowest_empty_state_shares": {"O": 0.54, "Si": 0.04, "Hf": 0.02, "In": 0.38, "Ta": 0.03}, "threshold_shift_V": -1.428, "largest_force_left_eV_per_angstrom": 0.077, "dopants": {"In": {"effective_coordination_number": 4.33, "oxygen_bond_angstrom": 2.107, "share_of_its_oxygens_on_Si": 0.74, "share_of_its_oxygens_on_Hf": 0.39}, "Ta": {"effective_coordination_number": 5.21, "oxygen_bond_angstrom": 1.954, "share_of_its_oxygens_on_Si": 0.45, "share_of_its_oxygens_on_Hf": 0.55}}, "Si_O_Si_bridges": 38, "oxygens_on_one_Si": 20, "O_O_bonds": 0}, "structure_from_the_learned_potentials": {"cell_angstrom": [10.5, 10.5, 29.0], "elements": "O Si O Si O O Si Si O Si O Si O O O O Si O O O O Si Si O O O Si O O O O O Si O O O O Si O O O O Si O O Si Si Si O O O Si O O Si O O O O O O Si Si O O O O O Si Si Si Si O Hf O O Hf O O O Hf Hf O O O Hf O Hf O Hf O O Hf O O O O Hf O O O O O Hf Hf O O Hf Hf O O Hf Hf O Hf O O Hf O O O O O O O O Hf O Hf O Hf O O O O O O Hf O O O Hf Hf Hf O In O O O O In O O In O O Ta Ta O In O In O O O In", "tags": "0011100001111100010101111001100101010111011010111111001101100000000000111122222221121211112122221211111121212222222221211112222111221212111121111111111111111111111111", "positions_angstrom": [[10.264, 2.8, 5.326], [2.263, 7.018, 6.87], [2.518, 5.089, 15.397], [4.339, 0.232, 13.9], [3.913, 5.709, 10.468], [3.798, 2.827, 8.115], [10.419, 5.594, 7.366], [8.931, 3.667, 5.834], [3.517, 6.931, 5.867], [8.597, 7.848, 13.874], [9.486, 1.274, 12.137], [3.845, 2.096, 9.599], [7.229, 7.743, 14.797], [5.448, 9.595, 10.742], [2.628, 7.058, 8.45], [5.298, 7.05, 7.691], [6.586, 6.3, 8.283], [4.383, 9.271, 13.148], [7.691, 7.498, 8.348], [9.219, 8.504, 10.204], [1.378, 5.684, 6.687], [4.616, 8.582, 11.673], [0.578, 9.24, 15.049], [0.659, 1.934, 10.215], [8.73, 2.695, 9.68], [4.754, 1.205, 6.174], [3.985, 2.627, 6.511], [0.753, 9.766, 16.58], [2.855, 0.79, 9.646], [5.816, 10.239, 8.144], [1.142, 0.468, 5.956], [6.183, 4.564, 11.87], [9.658, 3.0, 8.396], [5.069, 5.512, 15.047], [2.437, 2.69, 5.962], [9.414, 8.041, 18.215], [10.167, 6.987, 8.142], [5.41, 5.76, 11.098], [5.38, 1.596, 9.872], [2.31, 5.131, 18.251], [7.506, 3.908, 5.048], [3.266, 8.196, 10.856], [6.084, 0.14, 9.695], [3.308, 9.922, 7.266], [3.7, 3.746, 13.486], [5.055, 7.336, 6.104], [1.262, 0.44, 9.697], [9.023, 7.239, 9.263], [6.351, 5.679, 9.731], [3.704, 1.236, 12.814], [7.66, 0.189, 10.186], [3.899, 4.37, 14.996], [1.452, 8.335, 6.362], [1.031, 9.946, 8.362], [2.776, 6.834, 10.07], [1.45, 2.624, 12.592], [5.306, 8.948, 5.88], [1.386, 6.362, 10.672], [5.499, 7.207, 11.862], [5.923, 6.235, 5.238], [10.247, 4.506, 8.548], [1.723, 9.815, 6.941], [6.281, 4.722, 5.809], [6.855, 5.044, 7.299], [4.933, 3.802, 5.881], [8.547, 2.899, 7.217], [9.44, 5.187, 6.144], [0.447, 2.175, 7.811], [0.943, 2.064, 6.241], [4.836, 10.209, 6.838], [3.077, 2.688, 12.442], [0.098, 2.405, 11.695], [5.178, 5.712, 18.063], [0.644, 9.284, 18.621], [0.636, 6.367, 23.888], [0.631, 8.809, 23.95], [9.385, 2.421, 23.527], [2.381, 6.416, 21.93], [4.131, 6.366, 23.887], [2.382, 1.169, 21.946], [2.382, 7.662, 23.519], [4.082, 3.966, 18.554], [0.749, 2.8, 16.403], [9.382, 9.141, 22.137], [5.209, 0.322, 18.169], [5.884, 2.421, 23.528], [4.159, 0.049, 20.363], [5.839, 1.432, 19.851], [2.463, 10.372, 18.357], [2.306, 6.513, 19.793], [5.879, 6.42, 21.929], [0.635, 2.503, 19.782], [0.635, 5.003, 22.412], [2.382, 3.887, 22.13], [7.633, 8.809, 23.952], [0.633, 3.565, 23.946], [9.574, 5.13, 18.406], [9.382, 7.665, 23.52], [7.495, 0.002, 20.18], [0.661, 7.801, 20.059], [7.49, 5.217, 20.015], [7.672, 7.758, 20.056], [4.22, 2.619, 20.097], [9.484, 6.631, 19.785], [4.133, 10.255, 22.428], [0.727, 0.026, 20.307], [9.385, 6.417, 21.933], [0.722, 3.689, 18.134], [7.634, 10.257, 22.43], [5.884, 3.891, 22.133], [7.634, 1.123, 23.905], [2.383, 2.418, 23.528], [0.633, 10.255, 22.429], [9.386, 3.887, 22.128], [7.636, 5.003, 22.409], [0.636, 1.122, 23.904], [4.131, 8.807, 23.948], [9.375, 1.482, 19.829], [4.134, 1.121, 23.903], [7.306, 0.147, 16.797], [4.108, 5.264, 20.262], [2.197, 7.824, 18.061], [2.611, 2.589, 18.222], [5.884, 9.145, 22.14], [7.636, 3.566, 23.943], [5.883, 1.173, 21.946], [5.882, 7.663, 23.519], [4.146, 7.834, 19.799], [7.835, 9.273, 18.577], [1.339, 7.865, 14.769], [4.132, 5.003, 22.411], [2.382, 9.142, 22.137], [9.159, 2.736, 18.094], [9.384, 1.168, 21.947], [4.329, 7.959, 16.463], [7.631, 6.368, 23.883], [6.022, 2.948, 18.158], [2.503, 1.3, 19.832], [0.686, 5.311, 20.336], [3.666, 0.423, 15.393], [4.132, 3.564, 23.944], [6.015, 6.566, 16.396], [4.072, 9.071, 18.225], [5.868, 6.727, 19.774], [6.228, 8.087, 18.027], [7.868, 4.148, 10.775], [3.449, 3.014, 10.882], [0.496, 10.084, 10.859], [8.887, 6.01, 10.337], [5.901, 0.66, 14.323], [7.401, 9.9, 14.978], [7.368, 5.128, 16.97], [0.959, 0.056, 14.214], [10.409, 5.844, 11.822], [7.627, 2.577, 20.04], [9.445, 8.846, 14.891], [7.833, 4.028, 18.461], [9.094, 10.075, 11.267], [4.307, 3.222, 16.107], [1.698, 1.146, 15.879], [8.286, 9.101, 12.755], [2.519, 6.948, 16.148], [9.478, 0.042, 18.478], [9.811, 3.851, 11.845], [9.275, 6.556, 13.319], [5.491, 1.502, 16.469]]}, "structure_after_r2SCAN": {"cell_angstrom": [10.5, 10.5, 29.0], "elements": "O Si O Si O O Si Si O Si O Si O O O O Si O O O O Si Si O O O Si O O O O O Si O O O O Si O O O O Si O O Si Si Si O O O Si O O Si O O O O O O Si Si O O O O O Si Si Si Si O Hf O O Hf O O O Hf Hf O O O Hf O Hf O Hf O O Hf O O O O Hf O O O O O Hf Hf O O Hf Hf O O Hf Hf O Hf O O Hf O O O O O O O O Hf O Hf O Hf O O O O O O Hf O O O Hf Hf Hf O In O O O O In O O In O O Ta Ta O In O In O O O In", "tags": "0011100001111100010101111001100101010111011010111111001101100000000000111122222221121211112122221211111121212222222221211112222111221212111121111111111111111111111111", "positions_angstrom": [[10.264, 2.8, 5.326], [2.263, 7.018, 6.87], [2.509, 5.176, 14.985], [4.403, 0.287, 13.682], [3.937, 5.715, 10.466], [3.798, 2.827, 8.115], [10.419, 5.594, 7.366], [8.931, 3.667, 5.834], [3.517, 6.931, 5.867], [8.6, 7.874, 13.702], [9.492, 1.265, 12.139], [3.849, 2.076, 9.566], [7.264, 7.878, 14.634], [5.559, 9.602, 10.718], [2.628, 7.058, 8.45], [5.298, 7.05, 7.691], [6.586, 6.3, 8.283], [4.44, 9.28, 13.059], [7.691, 7.498, 8.348], [9.248, 8.537, 10.13], [1.378, 5.684, 6.687], [4.687, 8.584, 11.607], [0.692, 9.251, 14.662], [0.659, 1.886, 10.214], [8.742, 2.712, 9.684], [4.754, 1.205, 6.174], [3.985, 2.627, 6.511], [0.84, 9.726, 16.204], [2.882, 0.756, 9.628], [5.816, 10.239, 8.144], [1.142, 0.468, 5.956], [6.212, 4.57, 11.871], [9.658, 3.0, 8.396], [5.066, 5.645, 14.684], [2.437, 2.69, 5.962], [9.484, 8.1, 17.803], [10.167, 6.987, 8.142], [5.436, 5.753, 11.089], [5.388, 1.61, 9.865], [2.378, 5.233, 17.792], [7.506, 3.908, 5.048], [3.346, 8.225, 10.772], [6.122, 0.173, 9.669], [3.308, 9.922, 7.266], [3.804, 3.741, 13.256], [5.055, 7.336, 6.104], [1.294, 0.405, 9.709], [9.028, 7.234, 9.259], [6.368, 5.656, 9.719], [3.725, 1.217, 12.558], [7.714, 0.259, 10.057], [3.926, 4.482, 14.704], [1.452, 8.335, 6.362], [1.031, 9.946, 8.362], [2.814, 6.845, 10.062], [1.479, 2.636, 12.557], [5.306, 8.948, 5.88], [1.414, 6.419, 10.67], [5.558, 7.214, 11.81], [5.923, 6.235, 5.238], [10.247, 4.506, 8.548], [1.723, 9.815, 6.941], [6.281, 4.722, 5.809], [6.855, 5.044, 7.299], [4.933, 3.802, 5.881], [8.547, 2.899, 7.217], [9.44, 5.187, 6.144], [0.447, 2.175, 7.811], [0.943, 2.064, 6.241], [4.836, 10.209, 6.838], [3.086, 2.682, 12.303], [0.116, 2.381, 11.699], [5.248, 5.794, 17.683], [0.702, 9.332, 18.244], [0.702, 6.428, 23.456], [0.697, 8.87, 23.518], [9.452, 2.482, 23.095], [2.448, 6.477, 21.497], [4.197, 6.427, 23.454], [2.449, 1.229, 21.513], [2.448, 7.723, 23.086], [4.143, 4.044, 18.124], [0.802, 2.841, 15.994], [9.448, 9.202, 21.704], [5.287, 0.418, 17.769], [5.951, 2.482, 23.095], [4.208, 0.094, 19.914], [5.916, 1.514, 19.439], [2.509, 10.5, 17.898], [2.376, 6.576, 19.383], [5.945, 6.481, 21.497], [0.686, 2.572, 19.353], [0.701, 5.064, 21.979], [2.449, 3.947, 21.698], [7.7, 8.87, 23.519], [0.699, 3.626, 23.514], [9.638, 5.214, 17.97], [9.449, 7.725, 23.088], [7.565, 0.08, 19.748], [0.714, 7.859, 19.672], [7.566, 5.294, 19.593], [7.744, 7.834, 19.643], [4.289, 2.681, 19.66], [9.545, 6.698, 19.369], [4.199, 10.316, 21.995], [0.812, 0.096, 19.886], [9.452, 6.477, 21.5], [0.768, 3.769, 17.712], [7.7, 10.318, 21.998], [5.95, 3.952, 21.7], [7.7, 1.184, 23.472], [2.45, 2.479, 23.096], [0.699, 10.316, 21.996], [9.453, 3.948, 21.696], [7.702, 5.064, 21.977], [0.702, 1.182, 23.472], [4.197, 8.868, 23.516], [9.428, 1.561, 19.405], [4.2, 1.182, 23.471], [7.396, 0.22, 16.439], [4.152, 5.327, 19.842], [2.266, 7.916, 17.698], [2.646, 2.684, 17.819], [5.95, 9.206, 21.708], [7.703, 3.626, 23.51], [5.95, 1.233, 21.513], [5.948, 7.724, 23.086], [4.202, 7.899, 19.405], [7.91, 9.344, 18.162], [1.387, 7.847, 14.344], [4.199, 5.063, 21.979], [2.448, 9.202, 21.705], [9.222, 2.818, 17.666], [9.45, 1.228, 21.514], [4.358, 8.043, 16.098], [7.697, 6.429, 23.45], [6.105, 3.02, 17.752], [2.556, 1.387, 19.415], [0.757, 5.358, 19.885], [3.762, 0.547, 15.164], [4.198, 3.625, 23.512], [6.044, 6.69, 16.027], [4.14, 9.181, 17.864], [5.926, 6.818, 19.378], [6.254, 8.19, 17.66], [7.912, 4.166, 10.809], [3.384, 3.058, 10.751], [0.535, 10.044, 10.864], [8.924, 6.022, 10.346], [5.963, 0.788, 14.006], [7.562, 10.098, 14.591], [7.411, 5.209, 16.544], [1.122, 0.083, 13.89], [10.494, 5.814, 11.839], [7.697, 2.664, 19.621], [9.544, 8.914, 14.558], [7.902, 4.125, 18.033], [9.11, 10.114, 11.158], [4.363, 3.398, 15.859], [1.766, 1.137, 15.664], [8.213, 9.128, 12.569], [2.566, 7.011, 15.803], [9.559, 0.111, 18.066], [9.848, 3.838, 11.827], [9.195, 6.533, 13.183], [5.566, 1.627, 16.112]]}, "run_times": ["melt and quench of 2 cells with the learned potential PET-MAD, 64 runs (166 atoms): 2,047 to 6,101 s each on 4 vCPUs (AMD EPYC, Intel Xeon).", "r²SCAN relaxation, 128 runs (166 atoms): 127 to 1,337 s each on 16 vCPUs (AMD EPYC, Intel Xeon).", "HSE06 single point, 4 runs (166 atoms): 655 to 1,292 s each on 16 vCPUs (AMD EPYC, Intel Xeon)."]}